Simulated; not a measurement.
{"material": "amorphous La₇₈Ti₂₂ oxide", "family": "amorphous high-κ oxides", "design": {"base": "La", "second": "Ti", "second_percent": 22, "third": null, "third_percent": 0, "fourth": null, "fourth_percent": 0, "nitrogen": 0}, "nominal_atomic_percent": {"La": 29.89, "O": 61.69, "Ti": 8.43}, "method": "One cell of this glass, which learned potentials quenched from the melt and DFT then relaxed. One cell's values scatter about the glass's. Springs kept the hot anions from pairing. So fast a quench leaves more disorder than a real glass has, and the composition may really crystallise or unmix. VASP then calculated the cells in r²SCAN+rVV10 at one k-point, without spin. A cell counts as relaxed if no force is over 0.15 eV/Å. A learned potential proposes how the ions follow a strain or a field, and directions in which it slides are pinned. That can leave one cell's modulus a fifth too high. The moduli are Voigt's averages, an upper bound. Neighbours are counted within 1.32 times the cation's usual distance to its three nearest anions, and their means are over the cations. The mean bond length averages each kind of bond's median. The formation energy is from the elements' crystals and molecules, whose runs had their own cutoff and k-meshes, with no correction. The electrons' responses are plain r²SCAN's. The spectrum is of independent electrons on a finer mesh, with the empty bands raised by HSE06's shift. Tauc's line is fitted where α is 30,000 to 200,000 per cm, and no gap is given where it ends well below the cells' lowest transitions. The index is at 633 nm, from ε∞ in a finite field, with that spectrum's dispersion.", "check_against_measurements": {"summary": "Against measurements on dense films and bulk glasses of oxides and oxynitrides, this method's mean error, and its root-mean-square error in a change, were: density 1% low and 5% (45 cases); Young's modulus 18% low and 21% (29 cases); index 1% high and 3% (34 cases); dielectric constant κ 3% low and 37% (76 cases); Tauc gap 13% low and 23% (31 cases, and 1 with no value). Over amorphous materials of all sorts, they were 1% high and 2% for 50 bond lengths, and 1% high and 13% for 53 coordination numbers. No formation energy or thermal conductivity was compared.", "properties": {"density": {"bar": "met", "least_change_taken_as_resolved": "12%"}, "Young's modulus": {"bar": "missed, with an error in a change of 21% (23% among films), against a bar of 11% and 64% for predicting no change", "least_change_taken_as_resolved": "26%"}, "refractive index": {"bar": "missed, with an error in a change of 4.1% among films, against a bar of 3.5% and 19% for predicting no change", "least_change_taken_as_resolved": "7%"}, "dielectric constant κ": {"bar": "missed, with an error in a change of 37% (45% among films), against a bar of 15% and 90% for predicting no change", "least_change_taken_as_resolved": "57%"}, "Tauc gap": {"bar": "missed, with an error in a change of 23%, against a bar of 9% and 39% for predicting no change", "least_change_taken_as_resolved": "26%"}, "mean bond length": {"bar": "missed, with an error in a change of 2.7% among films, against a bar of 2% and 22% for predicting no change", "least_change_taken_as_resolved": "4%"}, "mean coordination number": {"bar": "missed, with an error in a change of 13% (15% among films), against a bar of 10% and 69% for predicting no change", "least_change_taken_as_resolved": "17%"}}}, "known_limit": "In the comparison with measurements, five of nine films with much La or Zr had a calculated κ of 1.6 to 1.8 times the measured one, though two of LaLuO₃ had a third too little. So a rise in κ that comes from adding either may not be real.", "atoms_in_the_cell": {"La": 30, "O": 63, "Ti": 9}, "density_g_per_cm3": 5.994, "youngs_modulus_gpa": 95.232, "mean_coordination": 6.718, "mean_bond_length_angstrom": 2.377, "formation_energy_ev_per_atom": -3.667, "static_dielectric_constant": 27.946, "refractive_index": 2.143, "tauc_gap_ev": 4.66, "bulk_modulus_gpa": 104.387, "shear_modulus_gpa": 35.325, "electronic_dielectric_constant": 4.426, "hse06_gap_between_levels_at_gamma_ev": 4.688, "failures": [], "structure_from_the_learned_potential": {"cubic_cell_side_angstrom": 11.637, "positions_angstrom": {"La": [[4.459, 6.76, 5.434], [9.003, 3.227, 0.982], [3.357, 6.215, 1.802], [3.34, 0.329, 11.33], [10.297, 6.127, 5.988], [7.047, 6.013, 8.199], [1.113, 8.74, 4.896], [10.447, 5.732, 10.077], [2.24, 3.841, 4.736], [6.107, 8.902, 1.867], [4.523, 7.325, 10.366], [10.523, 9.269, 8.144], [3.776, 4.237, 8.01], [7.231, 9.97, 9.525], [1.668, 3.828, 11.535], [7.292, 5.654, 3.39], [1.393, 0.498, 7.715], [10.854, 0.376, 10.792], [7.966, 8.798, 5.141], [9.798, 2.82, 4.601], [4.369, 0.065, 4.64], [11.102, 5.92, 2.322], [8.427, 2.685, 8.774], [9.455, 8.828, 0.619], [5.171, 2.925, 2.582], [5.181, 1.091, 8.375], [8.68, 11.526, 2.536], [0.637, 0.446, 2.549], [1.347, 8.724, 11.12], [1.808, 6.929, 8.092]], "O": [[4.497, 3.556, 5.912], [9.367, 4.439, 2.982], [1.259, 1.504, 0.199], [5.79, 6.736, 0.992], [11.61, 7.653, 9.543], [5.05, 1.638, 0.563], [11.431, 7.699, 0.851], [1.877, 2.795, 7.22], [11.535, 4.011, 5.88], [0.942, 4.692, 8.995], [11.124, 2.005, 8.505], [8.186, 4.908, 10.151], [8.256, 9.197, 2.648], [4.596, 10.568, 2.482], [9.44, 9.936, 10.161], [0.48, 10.678, 9.476], [2.954, 8.064, 3.353], [8.951, 6.881, 4.314], [5.904, 1.367, 6.076], [6.277, 3.629, 7.89], [8.986, 0.677, 4.739], [6.986, 7.529, 10.283], [2.592, 5.545, 6.31], [0.094, 7.706, 6.81], [5.45, 5.072, 10.268], [4.691, 6.446, 7.985], [10.833, 10.321, 3.953], [10.583, 10.853, 1.117], [2.51, 6.311, 10.979], [6.931, 3.375, 4.135], [5.654, 11.46, 10.356], [3.968, 4.019, 0.797], [0.229, 6.703, 4.27], [2.207, 10.635, 3.733], [6.677, 5.399, 5.853], [11.002, 4.339, 0.141], [0.204, 10.495, 6.536], [3.45, 11.286, 6.659], [10.032, 4.54, 8.042], [1.515, 4.711, 2.21], [3.656, 8.587, 0.759], [10.239, 1.754, 2.411], [6.792, 4.265, 0.928], [3.239, 11.415, 9.099], [2.924, 8.704, 9.239], [5.409, 9.557, 7.984], [3.746, 2.735, 9.971], [8.195, 2.449, 6.413], [8.683, 1.373, 10.955], [6.11, 7.791, 4.013], [3.004, 8.548, 6.544], [1.909, 10.536, 1.09], [6.472, 2.337, 10.246], [7.368, 10.705, 0.449], [11.616, 1.169, 5.005], [4.243, 5.14, 3.641], [3.32, 1.94, 3.641], [7.409, 0.379, 8.055], [8.666, 6.395, 0.797], [9.106, 10.593, 6.516], [8.684, 7.609, 7.317], [6.778, 10.893, 4.935], [7.303, 1.552, 1.678]], "Ti": [[6.809, 0.889, 11.603], [0.154, 3.559, 7.728], [3.667, 9.769, 7.837], [5.125, 3.439, 11.05], [10.589, 11.321, 5.392], [6.34, 3.443, 5.94], [7.166, 5.853, 11.562], [3.029, 9.658, 2.329], [7.625, 0.482, 6.116]]}}, "structure_relaxed_by_dft": {"cubic_cell_side_angstrom": 11.58, "positions_angstrom": {"La": [[4.501, 6.793, 5.423], [8.919, 3.233, 0.949], [3.334, 6.24, 1.756], [3.36, 0.315, 11.296], [10.248, 6.039, 5.955], [7.07, 5.995, 8.142], [1.122, 8.634, 4.882], [10.396, 5.717, 10.084], [2.085, 4.06, 4.654], [6.052, 8.919, 1.872], [4.546, 7.407, 10.27], [10.484, 9.214, 8.094], [3.779, 4.232, 7.939], [7.215, 9.99, 9.458], [1.689, 3.854, 11.416], [7.252, 5.648, 3.317], [1.377, 0.503, 7.683], [10.854, 0.399, 10.832], [8.105, 8.798, 4.988], [9.689, 2.699, 4.544], [4.316, 0.122, 4.66], [11.008, 5.87, 2.339], [8.4, 2.646, 8.723], [9.322, 8.652, 0.494], [5.043, 2.94, 2.605], [5.12, 1.147, 8.344], [8.823, 11.417, 2.358], [0.954, 0.778, 2.618], [1.262, 8.781, 11.116], [1.788, 6.894, 8.11]], "O": [[4.466, 3.582, 5.803], [9.325, 4.337, 2.976], [1.353, 1.566, 0.206], [5.744, 6.746, 1.002], [11.541, 7.631, 9.507], [5.028, 1.663, 0.594], [11.334, 7.509, 0.736], [1.838, 2.788, 7.236], [11.42, 3.907, 5.849], [0.905, 4.687, 8.973], [11.034, 1.983, 8.494], [8.156, 4.839, 10.133], [8.226, 9.121, 2.558], [4.563, 10.617, 2.489], [9.393, 9.858, 10.064], [0.488, 10.666, 9.467], [2.964, 8.065, 3.327], [9.037, 6.811, 4.187], [5.865, 1.414, 5.996], [6.229, 3.596, 7.836], [8.846, 0.527, 4.628], [7.067, 7.506, 10.306], [2.587, 5.586, 6.28], [0.084, 7.628, 6.763], [5.463, 5.117, 10.238], [4.709, 6.418, 7.937], [10.581, 9.931, 4.118], [10.582, 10.56, 0.998], [2.566, 6.33, 10.86], [6.859, 3.375, 4.069], [5.611, 11.45, 10.313], [3.922, 4.034, 0.796], [0.415, 6.439, 4.295], [2.197, 10.607, 3.795], [6.715, 5.379, 5.822], [10.939, 4.265, 0.127], [0.244, 10.44, 6.497], [3.512, 11.278, 6.681], [9.947, 4.526, 8.01], [1.51, 4.69, 2.189], [3.633, 8.67, 0.727], [10.316, 1.703, 2.259], [6.662, 4.22, 0.927], [3.214, 11.385, 9.073], [2.815, 8.719, 9.228], [5.316, 9.327, 8.176], [3.763, 2.776, 9.916], [8.177, 2.41, 6.351], [8.655, 1.311, 10.911], [6.16, 7.771, 4.003], [2.994, 8.542, 6.527], [1.876, 10.581, 1.161], [6.474, 2.352, 10.239], [7.317, 10.619, 0.425], [11.505, 1.089, 4.893], [4.271, 5.201, 3.582], [3.027, 1.934, 3.526], [7.314, 0.388, 8.013], [8.594, 6.243, 0.871], [9.081, 10.599, 6.575], [8.662, 7.58, 7.236], [6.6, 10.709, 5.156], [7.301, 1.505, 1.691]], "Ti": [[6.776, 0.889, 11.571], [0.116, 3.521, 7.717], [3.63, 9.726, 7.858], [5.139, 3.473, 11.03], [10.504, 11.172, 5.369], [6.302, 3.444, 5.88], [7.09, 5.815, 11.492], [3.006, 9.683, 2.346], [7.539, 0.432, 6.09]]}}, "run_times": ["melt and quench on the learned potential PET-MAD-S 1.6 (with VASP's single points, to correct its pressure), 6 runs (99 to 102 atoms): 6,264 to 10,330 s each on 4 vCPUs (AMD EPYC).", "r²SCAN+rVV10 relaxation in VASP, 6 runs (99 to 102 atoms): 1,203 to 5,625 s each on 16 vCPUs (AMD EPYC, Intel Xeon).", "r²SCAN response to a field in VASP, 4 runs (99 to 102 atoms): 4,053 to 7,219 s each on 16 vCPUs (AMD EPYC).", "r²SCAN+rVV10 force constants in VASP, 4 runs (99 to 102 atoms): 1,349 to 3,696 s each on 16 vCPUs (AMD EPYC, Intel Xeon).", "r²SCAN+rVV10 elastic constants in VASP, 6 runs (99 to 102 atoms): 2,446 to 6,605 s each on 16 vCPUs (AMD EPYC, Intel Xeon).", "HSE06 levels in VASP, 4 runs (99 to 102 atoms): 464 to 737 s each on 16 vCPUs (AMD EPYC, Intel Xeon).", "r²SCAN optical spectrum in VASP, 4 runs (99 to 102 atoms): 1,799 to 2,475 s each on 16 vCPUs (AMD EPYC)."]}